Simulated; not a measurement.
{"formula": "C4H4N2O3", "space_group": "P2_1/c", "property": "orbital make-up of the electronic states", "method": {"name": "r²SCAN+rVV10, with Löwdin's projections of the states", "program": "our DFT code", "known_error": "In our tests on 61 crystals, our DFT code and VASP agreed within 0.05 eV on a centre and 1 point on a share nine times in ten, but another choice of orbitals often changes a share by 10 to 60% of itself, and typically moves a centre by 0.1 eV, or by 0.3 for an early metal's d and 0.7 for a metal's p."}, "notes": ["Our DFT code projects the states on free atoms' orbitals, made orthogonal by Löwdin's method, and our own script averages over energy, so counts and shares are approximate.", "A shell's centre is the mean energy of the middle 80% of its filled states, over all its element's atoms, and its marks are the means around their 10% and 90% points. Its count includes its share of the bonds, so a formally empty shell has one too.", "Energies are from the valence-band top, and states are counted down to −12 eV. A shell may have gaps between its marks, so its centre is a mean and needn't be a level. Weight in a distant band can pull a mark far out, and the centre too.", "The shares of the highest filled and the lowest empty state are means over any states that are degenerate with them. Those within 0.3 eV can differ, since a flatter band nearby can outweigh that state.", "The rest of the states lies in shells that aren't named, such as most elements' outer s, or in no orbital, as between the atoms.", "The remaining notes are on the crystal's structure and ground state.", "In a crystal of molecules, the gap in r²SCAN+rVV10 was typically 35 to 45% narrower than by G₀W₀ in our tests."], "caution": "Some of these results are doubtful; see the notes after them.", "values": {"filled_shells": {"C 2p": {"electrons_per_atom": 2.2, "centre_eV": -5.82, "lower_mark_eV": -9.8, "upper_mark_eV": -3.0}, "H 1s": {"electrons_per_atom": 0.6, "centre_eV": -6.17, "lower_mark_eV": -9.6, "upper_mark_eV": -3.1}, "O 2p": {"electrons_per_atom": 4.6, "centre_eV": -2.91, "lower_mark_eV": -6.4, "upper_mark_eV": -0.4}, "N 2p": {"electrons_per_atom": 3.9, "centre_eV": -5.92, "lower_mark_eV": -11.0, "upper_mark_eV": -1.0}}, "shares_within_0.3_eV_of_the_valence_band_top_percent": {"O 2p": 82, "C 2p": 9, "N 2p": 6, "the rest": 3}, "shares_within_0.3_eV_of_the_conduction_band_bottom_percent": {"C 2p": 56, "O 2p": 31, "H 1s": 9, "N 2p": 1, "the rest": 4}, "shares_of_the_highest_filled_state_percent": {"O 2p": 83, "C 2p": 9, "N 2p": 6, "the rest": 2}, "shares_of_the_lowest_empty_state_percent": {"C 2p": 56, "O 2p": 30, "H 1s": 9, "N 2p": 1, "the rest": 4}}, "structure": {"cell": {"a": 6.711, "b": 13.722, "c": 6.129, "beta": 116.04}, "sites": [["C", "4e", 0.0248, 0.0744, 0.3004], ["C", "4e", 0.1444, 0.6594, 0.9729], ["C", "4e", 0.3684, 0.6455, 0.1819], ["C", "4e", 0.3704, 0.6106, 0.4139], ["H", "4e", 0.1858, 0.1235, 0.6497], ["H", "4e", 0.1811, 0.5387, 0.5516], ["H", "4e", 0.4566, 0.5907, 0.1264], ["H", "4e", 0.4636, 0.7128, 0.2143], ["O", "4e", 0.1169, 0.701, 0.7868], ["O", "4e", 0.1906, 0.0384, 0.2961], ["O", "4e", 0.465, 0.1125, 0.891], ["N", "4e", 0.033, 0.1184, 0.5044], ["N", "4e", 0.1774, 0.5713, 0.3985]], "relaxed_in": "r²SCAN+rVV10", "starting_structure": "a measured one from the Crystallography Open Database"}, "ground_state": {"method": "r²SCAN+rVV10", "program": "our DFT code", "energy_above_hull_meV_per_atom": 104, "magnetic_order": "none"}, "notes_on_the_results": {"notes": ["What a shell has below the lowest energy that is counted, as in the 2s bands of N, O and F, is left out, so its count can be short. That limit may run through a band here, so the marks and centres of N 2p may depend on it.", "The remaining notes are on the crystal's structure and ground state.", "Only estimates put some other structures of this formula higher, so one may still be lower. They rest partly on a stored DFT result in our DFT code's r²SCAN, shifted by a fit to the scale of our DFT code's r²SCAN+rVV10, and partly on a structure that a learned potential relaxed, and DFT didn't."]}, "run_times": {"this_property": ["Our DFT code, r²SCAN+rVV10 single point with density of states (52 atoms, 60 k-points, 360-point k-mesh for the density of states): 80 s on 16 vCPUs (Intel Xeon)."]}}